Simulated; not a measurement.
{"formula": "Au4GaBi5", "space_group": "C2/m", "property": "electric field gradients and quadrupole couplings", "method": {"name": "r²SCAN+rVV10", "program": "dft", "known_error": "These runs use's own PAW data, which differ from the ground state's."}, "notes": ["Spin–orbit coupling is left out, which can move the gradients at and beside Au and Bi. In our tests it moved some heavy elements' by next to nothing, and Bi's in Bi₂Se₃ by over half."], "caution": "Some of these results are doubtful; see the notes after them.", "structure": {"cell": {"a": 16.552, "b": 4.23, "c": 7.241, "beta": 88.25}, "sites": [["Au", "4i", 0.1545, 0, 0.8849], ["Au", "4i", 0.4844, 0, 0.2093], ["Ga", "2a", 0, 0, 0], ["Bi", "2c", 0, 0, 0.5], ["Bi", "4i", 0.3274, 0, 0.3901], ["Bi", "4i", 0.3368, 0, 0.8473]], "relaxed_in": "r²SCAN+rVV10", "starting_structure": "a calculated one from the Alexandria database"}, "values": {"sites": {"Au1": {"Vzz_1e21_V_per_m2": 8.29, "asymmetry": 0.03, "isotope": "197Au", "quadrupole_coupling_size_MHz": 110, "highest_NQR_line_MHz": 54.8}, "Au2": {"Vzz_1e21_V_per_m2": 7.14, "asymmetry": 0.76, "isotope": "197Au", "quadrupole_coupling_size_MHz": 94.5, "highest_NQR_line_MHz": 51.6}, "Ga": {"Vzz_1e21_V_per_m2": 9.09, "asymmetry": 0.33, "isotope": "69Ga", "quadrupole_coupling_size_MHz": 37.6, "highest_NQR_line_MHz": 19.1}, "Bi1": {"Vzz_1e21_V_per_m2": -37.6, "asymmetry": 0.67, "Vzz_axis": "at 67° to its shortest bond (to Au)", "isotope": "209Bi", "quadrupole_coupling_size_MHz": 384, "highest_NQR_line_MHz": 61.5}, "Bi2": {"Vzz_1e21_V_per_m2": 9.12, "asymmetry": 0.14, "Vzz_axis": "at 49° to its shortest bond (to Au)", "isotope": "209Bi", "quadrupole_coupling_size_MHz": 93.1, "highest_NQR_line_MHz": 15.5}, "Bi3": {"Vzz_1e21_V_per_m2": 15.6, "asymmetry": 0.83, "Vzz_axis": "along a (towards a neighbouring Au)", "isotope": "209Bi", "quadrupole_coupling_size_MHz": 159, "highest_NQR_line_MHz": 25.0}}}, "ground_state": {"method": "r²SCAN+rVV10", "program": "dft", "energy_above_hull_meV_per_atom": 89, "magnetic_order": "none"}, "notes_on_the_results": {"notes": ["The gradients are for atoms at rest. Vzz is the tensor's principal value of largest size. A coupling is the size of eQVzz/h, for the isotope's tabulated quadrupole moment Q (Stone, IAEA, INDC(NDS)-0833, 2021, and for Bi arXiv:2503.19488). A site's number counts its element's sites in the structure's order.", "By Löwdin's projections in the DFT code, Bi1's p orbital along the axis of Vzz holds 1.13 electrons, and the two across it 0.98 each on average; Bi2's p orbital along the axis of Vzz holds 1.04 electrons, and the two across it 1.11 each on average; Bi3's p orbital along the axis of Vzz holds 1.01 electrons, and the two across it 1.04 each on average. These counts move charge from anions to cations, so they compare only between sites with like neighbours, and to about 0.03 electron. In our tests an imbalance of under 0.2 electron followed the gradient poorly.", "The gradient at Au1 and Au2 is less sure than the known error says. Those of linear gold(I) were 11 to 38% too small, and those of square-planar gold(III) up to 1.9 mm/s off, most of all where the measured one is near zero.", "At Au1, Au2 and Ga, a coarser mesh of k-points may change the gradient by up to a quarter, or by 0.04 × 10²¹ V/m² where it is small.", "Where the asymmetry is near 1, Vzz's sign and axis say little."]}, "run_times": {"this_property": ["r²SCAN+rVV10 single point with electric field gradients (10 atoms, 1,620 k-points): 39 s on 16 vCPUs (Intel Xeon).", "r²SCAN+rVV10 single point with electric field gradients on a coarser k-mesh as a check (10 atoms, 756 k-points): 2.0 min on 4 vCPUs (Intel Xeon).", "r²SCAN+rVV10 single point (10 atoms, 360 k-points): 27 s on 16 vCPUs (Intel Xeon).", "Together these used 26 vCPU-minutes."]}}